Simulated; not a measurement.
{"formula": "Li3AtBr2", "space_group": "Cc", "property": "refractive index and optical absorption", "method": {"name": "r²SCAN with spin–orbit coupling, by independent particles, with the shift that would give HSE06's gap without the coupling, and without excitons, local fields or phonons", "program": "dft", "known_error": "In our tests it missed 15 measured gaps of compounds of Tl, Pb or Bi by 0.4 eV on average, mostly too low, and eight refractive indices were 4% too high."}, "notes": ["Each transition is smeared by 0.1 eV, which limits how well an onset is placed.", "The onsets rest on HSE06's gap, which is too narrow in such halides, and leave out excitons, which lower a real edge and so take back part of that error. In our tests on five, that gap lay from 1.5 eV under the measured edge of absorption to 0.3 above it.", "The remaining notes are on the crystal's structure and ground state.", "Nearly all the compounds of At from which the hull is built are copies of like elements' compounds, so a missing competing phase is likelier than usual.", "Spin–orbit coupling, left out unless a result names it, is strong in At. In our r²SCAN tests it raised four astatides' formation energies by 0.2 eV per At atom, lowered KAtF₄'s by as much, and narrowed the astatides' gaps by up to 0.9 eV.", "The gap in r²SCAN+rVV10 is typically 20 to 30% too narrow, by our tests.", "With spin–orbit coupling a gap in r²SCAN+rVV10 is usually too narrow, so it needn't be nearer the real one than the gap without."], "values": {"refractive_index_at_long_wavelengths": 1.79, "electronic_permittivity": 3.21, "refractive_index_at_589_nm": 1.84, "birefringence_at_long_wavelengths": 0.004, "birefringence_at_589_nm": 0.006, "abbe_number": 25, "onset_of_direct_absorption_at_1_per_μm_eV": 4.13, "onset_above_band_gap_eV": 0.07, "onset_of_direct_absorption_at_10_per_μm_eV": 5.06, "direct_absorption_at_589_nm_per_μm": 0, "efficiency_of_an_ideal_solar_cell_0.5_μm_thick_by_direct_absorption_percent": 0.0}, "structure": {"cell": {"a": 7.428, "b": 12.855, "c": 7.401, "beta": 109.32}, "sites": [["Li", "4a", 0, 0.0823, 0], ["Li", "4a", 0.0443, 0.2312, 0.5028], ["Li", "4a", 0.0504, 0.4, 0.0355], ["At", "4a", 0.4049, 0.0883, 0.1338], ["Br", "4a", 0.4048, 0.2558, 0.6389], ["Br", "4a", 0.4064, 0.4186, 0.138]], "relaxed_in": "r²SCAN+rVV10", "starting_structure": "a guess, made by putting other elements into another crystal's structure, with its cell estimated from like compounds, by learned potentials and a fit to DFT's volumes"}, "ground_state": {"method": "r²SCAN+rVV10", "program": "dft", "energy_above_hull_meV_per_atom": 24, "magnetic_order": "none"}, "notes_on_the_results": {"notes": ["Every transition is moved up by 0.35 eV, which without the coupling would make the least direct gap 4.67 eV, as in HSE06. The coupling narrows r²SCAN's least direct gap by 0.62 eV, to 3.70 eV, which the shift makes 4.05 eV. It narrows r²SCAN's band gap by 0.61 eV, and the same change turns the 4.67 eV in HSE06 into 4.05 eV.", "Some polarisation reaches 1 per μm at 4.08 eV, and at 4.34 eV all of them do, a spread of 0.26 eV. The first polarisation lies along c and the last perpendicular to the bc plane, 89° apart.", "Up to 11 eV, the mean ε₂, smoothed by 0.1 eV, has peaks of 3.1 at 6.5 eV and 6.2 at 8.3 eV.", "Without the coupling, by the same functional and shift, absorption would reach 1 per μm at 4.76 eV, which is 0.09 eV above its band gap of 4.67 eV; the spread between polarisations would be 0.35 eV; the index at 589 nm would be 1.82; the Abbe number would be 28.6; a film's efficiency would be 0.0%."]}, "run_times": {"this_property": ["r²SCAN single point, 2 runs (12 atoms): 12 s (3×3×3 k-mesh) and 26 s (5×5×5 k-mesh) on 4 vCPUs (Intel Xeon).", "r²SCAN single point with band energies (12 atoms, 3×3×3 k-mesh, bands at 77 k-points): 11 s on 16 vCPUs (Intel Xeon).", "r²SCAN single point with band energies (12 atoms, 3×3×3 k-mesh, bands at 11 k-points): 15 s on 4 vCPUs (Intel Xeon).", "HSE06 single point with band energies (12 atoms, 3×3×3 k-mesh, bands at 5 k-points): 15 s on 16 vCPUs (AMD EPYC).", "r²SCAN+SOC single point with band energies (12 atoms, 3×3×3 k-mesh, with a search for the band edges over many further k-points): 2.3 min on 16 vCPUs (AMD EPYC).", "r²SCAN+SOC single point with independent-particle optics (12 atoms, 36 k-points, 972-point k-mesh for the optics, 120 empty bands): 24 min on 16 vCPUs (AMD EPYC).", "r²SCAN single point with independent-particle optics (12 atoms, 36 k-points, 972-point k-mesh for the optics, 60 empty bands): 1.7 min on 16 vCPUs (AMD EPYC).", "r²SCAN single point with independent-particle optics (12 atoms, 60 k-points, 60 empty bands, k·p interpolation between the k-points): 3.6 min on 4 vCPUs (AMD EPYC).", "Together these used 7.8 vCPU-hours."]}}